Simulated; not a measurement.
{"formula": "Ba2PuTaO6", "space_group": "C2/m", "property": "effective masses", "method": {"name": "r²SCAN without spin–orbit coupling or phonons, as the bare bands' conductivity masses, averaged over each edge's carriers at 300 K", "program": "The DFT code and BoltzTraP2 26.3.1"}, "notes": ["A carrier's mass is the harmonic mean over directions.", "The distance to the next band is the least at one k-point, among the states within 0.1 eV of the edge.", "The masses are averaged over magnetic domains.", "The moments are held in their order, which a real crystal may have lost at 300 K. Another order, even of nearly the same energy, can halve or double a heavy mass.", "Values are capped at 50 mₑ. A heavier mass is only rough, and the interpolation's noise can make it far too light.", "In reality an actinide's 5f bands are much changed by spin–orbit coupling and by correlation, which are left out, so the figures for any edge that is made of them are only a rough guide.", "The remaining notes are on the crystal's structure and ground state.", "A partly filled 5f shell has several states in r²SCAN, and a calculation can end in one that is up to 0.1 eV per atom above the lowest, with another gap and another ranking of the magnetic orders.", "r²SCAN puts the filled 5f levels of plutonium too high and the empty ones too low, so the real gap may be much wider than r²SCAN's, as it was by 1.5 to 2 eV in our tests of three dioxides.", "With spin–orbit coupling a gap in r²SCAN is usually too narrow, so it needn't be nearer the real one than the gap without.", "r²SCAN can choose the wrong magnetic order, or give one to a crystal that really has none."], "caution": "Some of these results are doubtful; see the notes after them.", "structure": {"cell": {"a": 10.438, "b": 6.041, "c": 6.115, "beta": 125.36}, "sites": [["Ba", "4i", 0.2482, 0, 0.7446], ["Pu", "2a", 0, 0, 0], ["Ta", "2d", 0, 0.5, 0.5], ["O", "4i", 0.2691, 0, 0.2105], ["O", "8j", 0.0319, 0.2665, 0.3036]], "relaxed_in": "r²SCAN", "starting_structure": "a calculated one from the Open Quantum Materials Database"}, "values": {"electron_mass_mₑ": 3.8, "electron_masses_by_direction_mₑ": {"along b": 2.9, "at 13° from c": 3.0, "at 13° from the normal to the bc plane": 9.3}, "electron_density_of_states_mass_mₑ": 7.8, "effective_density_of_conduction_states_at_300_K_per_cm3": 5.5e+20, "distance_to_the_next_conduction_band_of_its_spin_eV": 0.0, "hole_mass_mₑ": "over 50", "hole_masses_by_direction_mₑ": {"at 7° from the normal to the ab plane": "over 50", "at 7° from a": "over 50", "along b": "over 50"}, "hole_density_of_states_mass_mₑ": 30, "effective_density_of_valence_states_at_300_K_per_cm3": 4.1e+21, "distance_to_the_next_valence_band_of_its_spin_eV": 0.06}, "ground_state": {"method": "r²SCAN", "program": "dft", "energy_above_hull_meV_per_atom": 0, "magnetic_order": "antiferromagnetic"}, "notes_on_the_results": {"notes": ["Holes: 250 mₑ at 7° from the normal to the ab plane, 350 at 7° from a and 460 along b, with a harmonic mean of 330. Their density-of-states mass, with all bands and valleys, is 30.0 mₑ. At the edge's own wavevector, the next band of its spin lies 0.13 eV lower. Among the states within 0.1 eV of the edge, that vertical distance falls to about 0.06 eV.", "The gap of these bands, 1.18 eV, is well under HSE06's, 2.56, so their edges may be other states than the real ones, or have other shapes.", "The magnetic cell is twice as large as the crystal's primitive cell. That folds the bands, so the next band can be the same one, brought from another wavevector.", "The remaining notes are on the crystal's structure and ground state.", "The ground state's moments on plutonium are the spins alone, without the orbital moments that spin–orbit coupling brings. The real moments on plutonium, and their order, may be quite different, or they may vanish.", "In its magnetic order, a distortion strains the crystal by up to 0.4%, which is averaged out in the structure that is given."], "on_the_method": {"known_error": "We have no test on magnets or on bands as narrow as its electrons' and holes', whose masses depend strongly on the functional, and whose real carriers often hop as small polarons."}}, "run_times": {"this_property": ["r²SCAN single point with band energies, 6 runs (20 atoms, 108 k-points, spin-polarised): from 2.0 min (bands at 1 k-point) to 5.0 min (bands at 320 k-points) on 16 vCPUs (Intel Xeon), summing to 20 min.", "BoltzTraP2, band interpolation and Boltzmann transport (20 atoms, 18 bands, 639 irreducible k-points): 12 s on 4 vCPUs (AMD EPYC).", "Together these used 5.3 vCPU-hours."]}}